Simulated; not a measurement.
{"title": "A matched pair for the selective deposition of Ru: Ru(tmm)(CO)₃, with CF₃COOH as the inhibitor, on Ru(0001) and on SiO₂", "precursor": "Ru(tmm)(CO)₃ [tricarbonyl(trimethylenemethane)ruthenium]", "inhibitor": "CF₃COOH [trifluoroacetic acid]", "co-reactant": "H₂ [hydrogen]", "series": ["Selective deposition: Ru(tmm)(CO)₃ [tricarbonyl(trimethylenemethane)ruthenium], after each inhibitor, on two surfaces. The first is bare Ru(0001), and the second is amorphous SiO₂ with 4.1 OH per nm²"], "method": "Plane-wave PAW DFT, on periodic slabs. Learned potentials quenched any glass and proposed the poses and paths, and r²SCAN+rVV10 refined the lowest, so it gives the structures, bond lengths and charges. The other functionals' energies are single points on those structures, with hybrids only where the slab has a gap. A lower pose or path may exist, and only a few sorts of first reaction were searched. On a layer those were up to three sorts at what is left of the surface, and one attack on the inhibitor.", "known_errors": "Such calculations failed our test of whether they predict a measured selectivity. A kinetic rule, which we fixed beforehand, turned their energies into a call of growth on one surface, on the other, or with no selectivity. It was right for 22 of 50 published cases (44%), where always saying “no selectivity” is right for 25. Of the 25 selective cases it got 6 and had 3 backwards, and it called 9 of the other 25 selective. Where all the functionals agreed it was right for 19 of 38. On 24 further cases it got 11, as does that same guess. This tests the slabs, the energies and that rule together, and says nothing of any one energy's accuracy. The simpler comparisons of rates that are given here weren't tested themselves, and neither they nor the methods' agreement should be read as a forecast of whether or where a film grows. Each surface is one small, ideal patch, which is taken to stay as it is. A rate is that of the most reactive site that was found, however scarce, so a face with few such sites can seem as reactive as one with many. Steps, grain boundaries, dirt, later reactions, the precursor's decomposition in the gas and the growth of nuclei are left out, so a ratio of first steps' rates isn't a film's selectivity. This method's transition states missed our check against measurements: r²SCAN+rVV10 put 18 of 19, mostly of small molecules on silicon and metals, lower against the gas than experiments do, and was off by 0.38 eV on average (76% of their mean size, or 3.7 decades in a rate at 250 °C), and rev-vdW-DF2 by 0.30 eV (59%). A second check judged r²SCAN+rVV10's mean errors by pass marks that we fixed beforehand. Its measurements are mostly of small molecules, and its desorptions mostly of weakly bound ones, near 200 K. The 55 free-energy barriers to desorption from metals were 22% off, mostly too high, which passes, but is no better than guessing one value for all (rev-vdW-DF2 was 30% off, mostly too low, and misses). Without Au and Ag r²SCAN+rVV10's error is 32%, which would miss. The 31 on bare oxides and graphite were 18% off, which passes (rev-vdW-DF2 was 29% off, and misses). The 20 prefactors of desorption were 1.5 decades off, mostly too high, which only just passes, but is no better than guessing one value for all. The 16 free-energy barriers to a first reaction on metals were 26% off, mostly too low, which misses (rev-vdW-DF2 was 26% off, mostly too low, and misses). The 14 free-energy barriers to a layer's decomposition on metals were 51% off, mostly too high, which misses, and is no better than guessing one value for all (rev-vdW-DF2 was 50% off, and misses). The worst was four times too high, in a perfect layer that left its fragments no free site, and 3 more layers gave no value. The 10 chances that a precursor reacts at a collision were 4.2 decades off, too high in 8, which misses, and is no better than guessing one value for all (rev-vdW-DF2 was 4.0 decades off, too high in 8, and misses). About half of those references are our estimates from the dose that saturates a face, whereas the calculation is for its best site. The 12 chances that H₂ or CH₄ reacts at a collision with a metal were 1.6 decades off, too high in 12, which passes (rev-vdW-DF2 was 1.0 decades off, too high in 10, and passes). The 43 full layers' densities were 27% off, which misses. On metals the outcome was right for 42 of 43 molecules that react on heating, and 18 of 27 that leave whole, which misses. Another 5 of its slowest cases hadn't ended. No rate was checked for a precursor of Mo, Ru or Hf, on a native oxide, or for any precursor on a layer. The SiO₂ slab isn't in its lowest form. The values here count from the slab as it was prepared, unless they say otherwise.", "definitions": "Energies are electronic ones, in eV, with no zero-point term. A binding energy, a top and a reaction energy count from the surface and the molecule apart, and are negative where they lie lower. A reaction's top is its highest saddle, or what stands in for one, and its products may lie higher still. Its barrier is that top above the whole molecule's bound state, as it's given. No barrier was searched between that state and the gas or a path's start, so the desorption barrier is taken as the binding's size. A reaction's values are those of the site where its path was followed, and its product may lie lower at another. A table of the fastest reaction's rates takes each method's own fastest at each temperature. But on a layer each reaction's way in from the gas was followed too, and gives the top where it's the harder step. A layer's loss counts from the intact layer, with any co-reactant apart. It's that of one of the better-held molecules, so a weaker one may go sooner, and the last ones later. A method that has no value for it is given r²SCAN+rVV10's in the fates. Those and the uptakes are a freshly dosed layer's, before any co-reactant. A star marks what is bound to the surface, and ·H a molecule or ligand that has taken up a hydrogen.", "rates": {"about": "Rates are by transition-state theory, from each named method's energies on r²SCAN+rVV10's structures, with a value for each temperature. The spread is the range of the methods' logarithms. rev-vdW-DF2 and optB88-vdW are close kin, so their agreement shows little. Gases are ideal, with their translation, rigid rotation, symmetry number and spin. Calculated vibrations are r²SCAN+rVV10's harmonic ones, of the whole molecule and of the surface's light atoms that it engages. A small imaginary one counts as real, and any under 50 cm⁻¹ is raised to that. Estimated vibrations come from a rule of ours, which turns a gas's rigid motions into soft vibrations and is fitted to calculated ones, so their prefactors are only typical ones. On 919 calculated states, most of them outside that fit, it misses the free energy's thermal part by 12% on average (about 13-fold in a rate at 280 °C), and by far more with bulky ligands, so it's shifted to match a like calculated state where there is one. For a bulky precursor that is bonded or reacting on an insulator's layer, that shift instead comes from fits of ours to how tightly its structure is held, made on about 4,000 calculated states. With each face left out in turn, they miss those states' thermal part by 5% on average (about threefold in a rate at 250 °C). They're less sure in the most crowded states, and at a top that is no saddle. On a conductor's layer the same fits are used, and are less sure, since they were made on insulators. They're corrected there by half of their mean miss on the clean face, for that precursor or else for others. Every site is taken to cover 0.2 nm², to match the calculated one, to ignore its neighbours and to trap each molecule that strikes it while it's empty. Desorption follows from that by detailed balance. “At once” marks a constant over kT/h, about 10¹³ s⁻¹, where this theory fails and no spread is given. A reaction's rate is how fast an unreacted site is converted for good, if that were its only reaction. A product can fall back until its by-product leaves, or until a further step uses it up, which is assumed to take a second. Only the time that a site spends unreacted is counted, so a rate can exceed that step's. A layer's group that leaves as a molecule counts as lost only once it's in the gas. An H atom that splits off an arriving molecule on a metal is assumed not to return. The rate includes the wait for a molecule, so it can't exceed the collisions, and methods that all reach that limit may still differ on the barrier. Tunnelling, other conformers and a weakly bound molecule's free gliding are left out, so the spread isn't the whole error. These are single steps on an ideal face, and not rates of growth.", "celsius": [150, 250, 350], "pressures_Pa": {"precursor": 10, "inhibitor": 100, "co-reactant": 100}}, "surfaces": {"Ru(0001)": {"is": "bare Ru(0001)", "work_function_eV": {"r²SCAN+rVV10": 5.15}}, "SiO₂": {"is": "amorphous SiO₂ with 4.1 OH per nm²", "note": "This is one patch of 1.5 nm² of one glass, whose sites differ from each other and from other patches'. It has strained small rings, and hollows about 5 Å deep.", "its_form_here": "These are the values of another form of the surface, 0.02 eV below the prepared one in r²SCAN+rVV10, to which it relaxed once a molecule was taken off.", "slab's_band_edges_from_the_vacuum_eV": {"r²SCAN+rVV10": {"highest_filled": -7.92, "lowest_empty": -1.73}, "HSE06-D3(BJ)": {"highest_filled": -8.86, "lowest_empty": -1.55}}}}, "precursor_on_the_clean_surfaces": {"Ru(0001)": {"cell": "1.01 nm², 64 atoms before the gas, 3×3 k-points and 540 eV", "doubts": ["Some of these results are doubtful; see the notes after them."], "whole_molecule": {"held_by": "10 bonds between its C and the face's Ru, 3 bonds between its Ru and the face's Ru and 1 bond between its O and the face's Ru", "shortest_distances_Å": {"its C to the face's Ru": 2.0, "its Ru to the face's Ru": 2.66, "its O to the face's Ru": 2.19}, "its_most_stretched_bond": "Ru–C, by 61%", "bader_charge_of_the_bound_molecule_e": -1.39, "binding_energy_eV": {"r²SCAN+rVV10": -4.17, "rev-vdW-DF2": -3.54, "optB88-vdW": -3.2, "spread": "0.97 eV (23%)"}, "vibrations": "calculated", "desorption": {"log10_prefactor_per_second_at_250_C": 18.9, "log10_rate_constant_per_second": {"r²SCAN+rVV10": [-32.3, -22.5, -15.8], "rev-vdW-DF2": [-24.7, -16.3, -10.7], "optB88-vdW": [-20.7, -13.1, -8.0], "spread": [11.6, 9.4, 7.8]}}}, "fastest_reaction_by_r²SCAN+rVV10_at_250_C": {"equation": "Ru(tmm)(CO)₃ → C₇H₅O₃Ru* + H*, by C–H scission", "doubts": ["Its top is the highest structure on the lowest way through all that DFT's search calculated, and may be no true saddle.", "Some of these results are doubtful; see the notes after them."], "sort": "scission of one of its C–H bonds", "lengths_at_its_top_Å": {"C–H, parting": 1.57}, "bader_charge_of_the_gas's_atoms_at_its_end_e": -1.74, "reaction_energy_eV": {"r²SCAN+rVV10": -4.55, "rev-vdW-DF2": -3.88, "optB88-vdW": -3.49, "spread": "1.06 eV (23%)"}, "vibrations": "calculated", "log10_prefactor_per_second_at_250_C": 13.1, "notes_on_the_results": {"doubts": ["An approximate top stands in for its transition state, so its rate is rough."]}}, "other_reactions": [{"equation": "Ru(tmm)(CO)₃ → Ru(tmm)(CO)₂* + CO*", "doubts": ["Some of these results are doubtful; see the notes after them."], "r²SCAN+rVV10": {"reaction_energy_eV": -4.26}, "notes_on_the_results": {"doubts": ["At 250 °C its product mostly falls back.", "Its top has no imaginary vibration among the atoms that were moved, so it's very flat, or needs more of the face to move.", "Its reaction energy is that of a lower form of the product, to which no way was calculated."]}}], "notes_on_the_results": {"doubts": ["The bound molecule has a bond far longer than in the gas (Ru–C, by 61%), so it's only loosely called whole. Its binding, and the barriers that count from it, are those of a molecule that has already opened or partly come apart."]}}, "SiO₂": {"cell": "1.45 nm², 101 atoms before the gas, 1×1 k-points and 540 eV", "whole_molecule": {"held_by": "1 hydrogen bond between its O and the face's H", "shortest_distances_Å": {"its O to the face's H": 2.04}, "bader_charge_of_the_bound_molecule_e": 0.04, "binding_energy_eV": {"r²SCAN+rVV10": -0.86, "rev-vdW-DF2": -0.73, "optB88-vdW": -1.06, "HSE06-D3(BJ)": -0.93, "ωB97M-V": -0.89, "spread": "0.33 eV (38%)"}, "vibrations": "calculated", "desorption": {"log10_prefactor_per_second_at_250_C": 17.6, "log10_rate_constant_per_second": {"r²SCAN+rVV10": [8.8, 10.5, 11.6], "rev-vdW-DF2": [10.3, 11.7, 12.7], "optB88-vdW": [6.3, 8.5, 9.9], "HSE06-D3(BJ)": [7.9, 9.8, 11.0], "ωB97M-V": [8.4, 10.2, 11.4], "spread": [4.0, 3.2, 2.8]}}}, "fastest_reaction_by_r²SCAN+rVV10_at_250_C": {"equation": "O–H* + Ru(tmm)(CO)₃ → O–Ru(CO)₃(tmm·H)*", "doubts": ["Some of these results are doubtful; see the notes after them."], "sort": "addition of the face's O–H to its tmm ligand and its Ru", "lengths_at_its_top_Å": {"O–H, parting": 1.51, "H–C, forming": 1.3, "Ru–O, forming": 3.41}, "bader_charge_of_the_gas's_atoms_at_its_end_e": 0.73, "reaction_energy_eV": {"r²SCAN+rVV10": -1.23, "rev-vdW-DF2": -1.05, "optB88-vdW": -1.39, "HSE06-D3(BJ)": -1.19, "ωB97M-V": -1.33, "spread": "0.34 eV (28%)"}, "vibrations": "calculated", "log10_prefactor_per_second_at_250_C": 12.0, "notes_on_the_results": {"doubts": ["By r²SCAN+rVV10 at 250 °C its product mostly falls back, so its rate rests on the assumed further step, and would be higher if that is quicker.", "Its reaction energy is that of a lower form of the product, to which no way was calculated."]}}, "other_reactions": [{"equation": "Ru(tmm)(CO)₃ → Ru(tmm)(CO)₂* + CO", "doubts": ["Some of these results are doubtful; see the notes after them."], "r²SCAN+rVV10": {"reaction_energy_with_the_by_product_in_the_gas_eV": 0.93}, "notes_on_the_results": {"doubts": ["Its saddle is very loose, or another motion's."]}}]}}, "inhibitor_on_the_clean_surfaces": {"Ru(0001)": {"cell": "1.01 nm², 64 atoms before the gas, 3×3 k-points and 570 eV", "whole_molecule": {"held_by": "1 bond between its C and the face's Ru and 2 bonds between its O and the face's Ru", "shortest_distances_Å": {"its C to the face's Ru": 2.12, "its O to the face's Ru": 2.05}, "its_most_stretched_bond": "C–O, by 13%", "bader_charge_of_the_bound_molecule_e": -0.82, "binding_energy_eV": {"r²SCAN+rVV10": -1.41, "rev-vdW-DF2": -1.08, "optB88-vdW": -1.12, "spread": "0.33 eV (23%)"}, "vibrations": "calculated", "desorption": {"log10_prefactor_per_second_at_250_C": 18.3, "log10_rate_constant_per_second": {"r²SCAN+rVV10": [2.0, 5.2, 7.3], "rev-vdW-DF2": [6.0, 8.3, 9.9], "optB88-vdW": [5.5, 7.9, 9.6], "spread": [4.0, 3.1, 2.6]}}}, "fastest_reaction_by_r²SCAN+rVV10_at_250_C": {"equation": "CF₃COOH → O₂CCF₃* + H*", "doubts": ["Some of these results are doubtful; see the notes after them."], "sort": "scission of its O–H bond", "lengths_at_its_top_Å": {"O–H, parting": 1.38}, "bader_charge_of_the_gas's_atoms_at_its_end_e": -0.95, "vibrations": "calculated", "log10_prefactor_per_second_at_250_C": 14.3, "notes_on_the_results": {"doubts": ["Its reaction energy is that of a lower form of the product, to which no way was calculated."]}}}, "SiO₂": {"cell": "1.45 nm², 101 atoms before the gas, 1×1 k-points and 570 eV", "whole_molecule": {"held_by": "1 hydrogen bond between its H and the face's O and 1 hydrogen bond between its O and the face's H", "shortest_distances_Å": {"its H to the face's O": 1.69, "its O to the face's H": 1.75}, "its_most_stretched_bond": "O–H, by 3%", "bader_charge_of_the_bound_molecule_e": -0.03, "binding_energy_eV": {"r²SCAN+rVV10": -1.03, "rev-vdW-DF2": -0.92, "optB88-vdW": -1.11, "HSE06-D3(BJ)": -0.98, "ωB97M-V": -0.98, "spread": "0.19 eV (18%)"}, "vibrations": "calculated", "desorption": {"log10_prefactor_per_second_at_250_C": 17.8, "log10_rate_constant_per_second": {"r²SCAN+rVV10": [6.7, 8.9, 10.3], "rev-vdW-DF2": [8.0, 9.9, 11.1], "optB88-vdW": [5.7, 8.0, 9.6], "HSE06-D3(BJ)": [7.4, 9.4, 10.7], "ωB97M-V": [7.3, 9.3, 10.7], "spread": [2.3, 1.9, 1.5]}}}, "fastest_reaction_by_r²SCAN+rVV10_at_250_C": {"equation": "OH* + CF₃COOH → O₂CCF₃* + H₂O", "sort": "condensation of its O–H with the face's O–H group", "lengths_at_its_top_Å": {"O–H, parting": 1.35, "Si–O, parting": 1.81, "H–O, forming": 1.08, "Si–O, forming": 1.92}, "reaction_energy_with_the_by_product_in_the_gas_eV": {"r²SCAN+rVV10": 0.11, "rev-vdW-DF2": 0.14, "optB88-vdW": 0.03, "HSE06-D3(BJ)": 0.11, "ωB97M-V": 0.08, "spread": "0.11 eV (100%)"}, "the_same_with_the_product_settled_to_a_lower_form_which_the_rates_do_not_use_eV": {"r²SCAN+rVV10": -0.07, "rev-vdW-DF2": -0.05, "optB88-vdW": -0.14, "HSE06-D3(BJ)": -0.09, "ωB97M-V": -0.08, "spread": "0.09 eV"}, "desorption_barrier_of_the_by_product_eV": {"r²SCAN+rVV10": 0.67, "rev-vdW-DF2": 0.6, "optB88-vdW": 0.65, "HSE06-D3(BJ)": 0.63, "ωB97M-V": 0.59, "spread": "0.08 eV (12%)"}, "vibrations": "calculated", "log10_prefactor_per_second_at_250_C": 11.6}, "other_reactions": [{"equation": "CF₃COOH → O₂CCF₃* + H*, opening one of the face's Si–O bonds", "doubts": ["Some of these results are doubtful; see the notes after them."], "notes_on_the_results": {"doubts": ["At 250 °C its product mostly falls back.", "A path with a saddle 0.30 eV lower was passed over, for its poorer product or its other stages.", "Its reaction energy is that of a lower form of the product, to which no way was calculated."]}}]}}, "inhibitor_layers": {"Ru(0001)": {"form": "a layer of C₂O₂F₃ from CF₃COOH, held by O–Ru bonds (CF₃COOH → C₂O₂F₃* + ½ H₂)", "molecules_in_the_cell": 10, "molecules_per_nm2": 6.3, "height_Å": 4.9, "bonds_to_the_face": {"O–Ru": {"for_each_molecule": 2.0, "mean_Å": 2.09}}, "share_of_the_face_hidden_from_above": 0.99, "widest_opening_from_above_Å": 0.3, "widest_opening_with_one_missing_Å": 2.1, "energy_of_adding_the_first_eV": {"r²SCAN+rVV10": -1.59, "rev-vdW-DF2": -1.36, "optB88-vdW": -1.47, "spread": "0.23 eV (14%)"}, "loss_by_heat": {"equation": "C₂F₃O₂* → C₂F₃O* + O*", "doubts": ["An acid's layer on a metal may also decompose by C–F scission, which wasn't searched, and so may go far sooner than this.", "Some of these results are doubtful; see the notes after them."], "reaction_energy_eV": {"r²SCAN+rVV10": 0.89, "rev-vdW-DF2": 0.87, "optB88-vdW": 0.9, "spread": "0.03 eV (3%)"}, "vibrations": "calculated and estimated", "log10_rate_of_crossing_its_top_per_molecule_per_second": {"r²SCAN+rVV10": [-2.6, 0.4, 2.5], "rev-vdW-DF2": [-1.4, 1.4, 3.3], "optB88-vdW": [-2.1, 0.8, 2.8], "spread": [1.2, 1.0, 0.8]}, "notes_on_the_results": {"doubts": ["By r²SCAN+rVV10 at 250 °C its product mostly falls back, so its rate of crossing is an upper limit on its decomposing by this path.", "In C₂F₃O₂* → C₂F₃O* + O* nothing was followed to the gas. Its products lie where the path ended, which may be far above their lowest places. So the molecule may decompose nearly as fast as it crosses that top.", "The layer is crowded, in that its weakest molecule gains 0.7 eV less than a lone one in r²SCAN+rVV10. Any one molecule's loss can relieve that, so a fast loss may only thin the layer."]}}}, "SiO₂": {"form": "a layer of C₂O₂F₃ from CF₃COOH, held by O–Si bonds, in place of some of the face's OH (CF₃COOH + OH* → C₂O₂F₃* + H₂O)", "molecules_in_the_cell": 5, "molecules_per_nm2": 3.4, "height_Å": 2.2, "bonds_to_the_face": {"O–Si": {"for_each_molecule": 1.0, "mean_Å": 1.66}}, "hydrogen_bonds": {"the face's O–H to its O": {"for_each_molecule": 0.2, "mean_Å": 1.77}}, "share_of_the_face_hidden_from_above": 0.7, "widest_opening_from_above_Å": 3.2, "widest_opening_with_one_missing_Å": 4.5, "face's_protons_left_in_the_cell": {"O–H": 1}, "energy_of_adding_the_first_eV": {"r²SCAN+rVV10": -0.07, "rev-vdW-DF2": -0.05, "optB88-vdW": -0.14, "HSE06-D3(BJ)": -0.09, "ωB97M-V": -0.08, "spread": "0.09 eV"}, "loss_by_heat": {"equation": "C₂F₃O₂* + H* → CF₃COOH", "doubts": ["Some of these results are doubtful; see the notes after them."], "reaction_energy_with_the_by_product_in_the_gas_eV": {"r²SCAN+rVV10": 1.47, "rev-vdW-DF2": 1.15, "optB88-vdW": 1.31, "HSE06-D3(BJ)": 1.39, "ωB97M-V": 1.44, "spread": "0.32 eV (22%)"}, "vibrations": "calculated", "log10_rate_per_molecule_per_second": {"rev-vdW-DF2": [5.5, 7.8, 8.8], "optB88-vdW": [3.5, 6.3, 8.0], "HSE06-D3(BJ)": [2.6, 5.5, 7.2], "ωB97M-V": [2.0, 5.0, 6.7]}, "notes_on_the_results": {"doubts": ["Another proposed path, which might be lower, came to nothing in DFT.", "The step C₂F₃O₂* + H* → CF₃COOH uses up a cell's 1 remaining acidic H, so by itself it can take at most 1 of its 5 molecules, and only thins the layer.", "The layer is crowded, in that its weakest molecule gains 0.3 eV less than a lone one in r²SCAN+rVV10. Any one molecule's loss can relieve that, so a fast loss may only thin the layer."]}}, "loss_by_H₂": {"equation": "C₂F₃O₂* + H₂ → CF₃COOH + H*", "doubts": ["Some of these results are doubtful; see the notes after them."], "reaction_energy_with_the_by_product_in_the_gas_eV": {"r²SCAN+rVV10": 1.09, "rev-vdW-DF2": 0.88, "optB88-vdW": 1.1, "HSE06-D3(BJ)": 0.84, "ωB97M-V": 1.04, "spread": "0.26 eV (24%)"}, "vibrations": "calculated", "log10_rate_per_molecule_per_second": {"r²SCAN+rVV10": [-19.0, -14.8, -12.0], "rev-vdW-DF2": [-18.2, -14.2, -11.4], "optB88-vdW": [-19.4, -15.1, -12.3], "HSE06-D3(BJ)": [-18.9, -14.7, -11.9], "ωB97M-V": [-21.6, -16.9, -13.7], "spread": [3.4, 2.7, 2.3]}, "notes_on_the_results": {"doubts": ["The layer is crowded, in that its weakest molecule gains 0.3 eV less than a lone one in r²SCAN+rVV10. Any one molecule's loss can relieve that, so a fast loss may only thin the layer."]}}}}, "precursor_on_a_full_layer": {"Ru(0001)": {"note": "These take the layer as given, though r²SCAN+rVV10 doesn't show it to stay at 250 or 350 °C.", "cell": "1.57 nm², with 170 atoms in the slab and its layer, 2×2 k-points and a cutoff of 570 eV", "whole_molecule": {"held_by": "no bond or hydrogen bond, going by distances", "shortest_distances_Å": {"its C to an inhibitor's F": 3.08}, "height_of_its_Ru_above_the_undisturbed_layer's_highest_heavy_atom_Å": 4.2, "bader_charge_of_the_bound_molecule_e": 0.03, "binding_energy_eV": {"r²SCAN+rVV10": -0.36, "rev-vdW-DF2": -0.27, "optB88-vdW": -0.45, "spread": "0.18 eV (50%)"}, "vibrations": "estimated", "desorption": {"log10_rate_constant_per_second": {"r²SCAN+rVV10": ["at once", "at once", "at once"], "rev-vdW-DF2": ["at once", "at once", "at once"], "optB88-vdW": ["at once", "at once", "at once"]}}}, "fastest_reaction_by_r²SCAN+rVV10_at_250_C": {"equation": "[C₂F₃O₂]* + Ru(tmm)(CO)₃ → [C₂F₃O₂]Ru(tmm)(CO)₂* + CO, where the inhibitor's group is in square brackets", "doubts": ["Its way in between the inhibitors wasn't followed all the way from the gas, and may have a higher point."], "sort": "an attack at a lone pair of the inhibitor's O", "lengths_at_its_top_Å": {"Ru–C, parting": 2.97, "Ru–O, forming": 2.3}, "reaction_energy_with_the_by_product_in_the_gas_eV": {"r²SCAN+rVV10": 2.38, "rev-vdW-DF2": 2.59, "optB88-vdW": 2.23, "spread": "0.36 eV (15%)"}, "desorption_barrier_of_the_by_product_eV": {"r²SCAN+rVV10": 0.14, "rev-vdW-DF2": 0.11, "optB88-vdW": 0.18, "spread": "0.07 eV (50%)"}, "vibrations": "estimated", "log10_prefactor_per_second_at_250_C": 12.9}}, "SiO₂": {"note": "These take the layer as given, though r²SCAN+rVV10 doesn't show it to stay at 150 or 250 or 350 °C.", "cell": "1.45 nm², with 126 atoms in the slab and its layer, 1×1 k-points and a cutoff of 570 eV", "whole_molecule": {"held_by": "no bond or hydrogen bond, going by distances", "shortest_distances_Å": {"its H to an inhibitor's O": 2.29}, "height_of_its_Ru_above_the_undisturbed_layer's_highest_heavy_atom_Å": 0.1, "bader_charge_of_the_bound_molecule_e": 0.03, "binding_energy_eV": {"r²SCAN+rVV10": -0.64, "rev-vdW-DF2": -0.5, "optB88-vdW": -0.77, "HSE06-D3(BJ)": -0.52, "ωB97M-V": -0.62, "spread": "0.27 eV (42%)"}, "vibrations": "estimated", "desorption": {"log10_prefactor_per_second_at_250_C": 17.6, "log10_rate_constant_per_second": {"r²SCAN+rVV10": [11.3, 12.5, "at once"], "rev-vdW-DF2": [12.9, "at once", "at once"], "optB88-vdW": [9.7, 11.2, 12.2], "HSE06-D3(BJ)": [12.7, "at once", "at once"], "ωB97M-V": [11.5, 12.7, "at once"], "spread": [3.2, null, null]}}}, "fastest_reaction_by_r²SCAN+rVV10_at_250_C": {"equation": "[C₂F₃O₂]* + Ru(tmm)(CO)₃ → [C₂F₃O₂]Ru(tmm)(CO)₂* + CO, where the inhibitor's group is in square brackets", "doubts": ["Some of these results are doubtful; see the notes after them."], "sort": "an attack at a lone pair of the inhibitor's O", "lengths_at_its_top_Å": {"Ru–C, parting": 2.83, "Ru–O, forming": 2.61}, "reaction_energy_with_the_by_product_in_the_gas_eV": {"r²SCAN+rVV10": 1.17, "rev-vdW-DF2": 1.23, "optB88-vdW": 0.94, "HSE06-D3(BJ)": 1.21, "ωB97M-V": 0.9, "spread": "0.33 eV (28%)"}, "desorption_barrier_of_the_by_product_eV": {"r²SCAN+rVV10": 0.31, "rev-vdW-DF2": 0.33, "optB88-vdW": 0.43, "HSE06-D3(BJ)": 0.33, "ωB97M-V": 0.32, "spread": "0.12 eV (39%)"}, "vibrations": "estimated", "log10_prefactor_per_second_at_250_C": 13.6, "notes_on_the_results": {"doubts": ["Its saddle wasn't followed down to the reactants and the products."]}}, "other_reactions": [{"equation": "Ru(tmm)(CO)₃ → Ru(tmm)(CO)₂* + CO", "doubts": ["Some of these results are doubtful; see the notes after them."], "r²SCAN+rVV10": {"reaction_energy_with_the_by_product_in_the_gas_eV": 1.63}, "notes_on_the_results": {"doubts": ["Its saddle wasn't followed down to the reactants and the products."]}}]}}, "precursor_on_a_layer_with_one_molecule_missing": {"Ru(0001)": {"note": "These take the layer as given, though r²SCAN+rVV10 doesn't show it to stay at 250 or 350 °C.", "cell": "1.57 nm², with 163 atoms in the slab and its layer, 2×2 k-points and a cutoff of 570 eV", "not_searched": ["The products of scission of its Ru–CO bond didn't keep their bonds as DFT relaxed them."], "whole_molecule": {"held_by": "no bond or hydrogen bond, going by distances", "shortest_distances_Å": {"its C to an inhibitor's F": 2.99}, "height_of_its_Ru_above_the_undisturbed_layer's_highest_heavy_atom_Å": 3.8, "bader_charge_of_the_bound_molecule_e": 0.03, "binding_energy_eV": {"r²SCAN+rVV10": -0.35, "rev-vdW-DF2": -0.25, "optB88-vdW": -0.44, "spread": "0.19 eV (54%)"}, "vibrations": "estimated", "desorption": {"log10_rate_constant_per_second": {"r²SCAN+rVV10": ["at once", "at once", "at once"], "rev-vdW-DF2": ["at once", "at once", "at once"], "optB88-vdW": ["at once", "at once", "at once"]}}}, "other_reactions": [{"equation": "[C₂F₃O₂]* + Ru(tmm)(CO)₃ → [C₂F₃O₂]Ru(tmm)(CO)₂* + CO, where the inhibitor's group is in square brackets", "doubts": ["Its way in between the inhibitors wasn't followed all the way from the gas, and may have a higher point.", "Some of these results are doubtful; see the notes after them."], "r²SCAN+rVV10": {"reaction_energy_with_the_by_product_in_the_gas_eV": 2.28}, "notes_on_the_results": {"doubts": ["Its saddle wasn't followed down to the reactants and the products."]}}]}, "SiO₂": {"note": "These take the layer as given, though r²SCAN+rVV10 doesn't show it to stay at 150 or 250 or 350 °C.", "cell": "1.45 nm², with 121 atoms in the slab and its layer, 1×1 k-points and a cutoff of 570 eV", "whole_molecule": {"held_by": "no bond or hydrogen bond, going by distances", "shortest_distances_Å": {"its O to an inhibitor's C": 2.82}, "height_of_its_Ru_above_the_undisturbed_layer's_highest_heavy_atom_Å": -0.1, "bader_charge_of_the_bound_molecule_e": 0.02, "binding_energy_eV": {"r²SCAN+rVV10": -0.65, "rev-vdW-DF2": -0.53, "optB88-vdW": -0.8, "HSE06-D3(BJ)": -0.6, "ωB97M-V": -0.67, "spread": "0.27 eV (42%)"}, "vibrations": "estimated", "desorption": {"log10_prefactor_per_second_at_250_C": 17.6, "log10_rate_constant_per_second": {"r²SCAN+rVV10": [11.1, 12.4, "at once"], "rev-vdW-DF2": [12.5, "at once", "at once"], "optB88-vdW": [9.3, 10.9, 12.0], "HSE06-D3(BJ)": [11.8, 12.9, "at once"], "ωB97M-V": [10.8, 13.0]}}}, "fastest_reaction_by_r²SCAN+rVV10_at_250_C": {"equation": "[C₂F₃O₂]* + Ru(tmm)(CO)₃ → [C₂F₃O₂]Ru(tmm)(CO)₂* + CO, where the inhibitor's group is in square brackets", "doubts": ["Some of these results are doubtful; see the notes after them."], "sort": "an attack at a lone pair of the inhibitor's O", "lengths_at_its_top_Å": {"Ru–C, parting": 3.16, "Ru–O, forming": 2.78}, "reaction_energy_with_the_by_product_in_the_gas_eV": {"r²SCAN+rVV10": 1.25, "rev-vdW-DF2": 1.34, "optB88-vdW": 1.03, "HSE06-D3(BJ)": 1.3, "ωB97M-V": 0.98, "spread": "0.36 eV (29%)"}, "desorption_barrier_of_the_by_product_eV": {"r²SCAN+rVV10": 0.18, "rev-vdW-DF2": 0.16, "optB88-vdW": 0.25, "HSE06-D3(BJ)": 0.19, "ωB97M-V": 0.19, "spread": "0.09 eV (50%)"}, "vibrations": "estimated", "log10_prefactor_per_second_at_250_C": 13.5, "notes_on_the_results": {"doubts": ["Its saddle wasn't followed down to the reactants and the products."]}}, "other_reactions": [{"equation": "Ru(tmm)(CO)₃ → Ru(tmm)(CO)₂* + CO", "doubts": ["Some of these results are doubtful; see the notes after them."], "r²SCAN+rVV10": {"reaction_energy_with_the_by_product_in_the_gas_eV": 1.24}, "notes_on_the_results": {"doubts": ["Its saddle wasn't followed down to the reactants and the products."]}}]}}, "comparison": {"about": "These are calculated steps on ideal slabs, and no forecast of whether or where a film grows, even where the methods agree. A rule that we built on such steps called 22 of 50 published cases of selective deposition rightly (44%), where always saying “no selectivity” gets 25. What follows comes from the same states as the rates above. The precursor's uptake is how often an empty site gains it for at least a second. Where the bound molecule stays that long, every collision is assumed to count, less any that a calculated saddle before that state turns back. Otherwise it's the collisions times the chance of its likeliest reaction that leaves its central atom there. It has a range where a product can fall back or carry that atom off, or where the whole molecule, if it ignored its neighbours, would fill most sites but leaves within a second, as the further step that uses that state up takes a second or no time. Where r²SCAN+rVV10 has a by-product leave within that second, its calculated exit is the further step, and gives no range. By our own criterion the inhibitor stays where a lone molecule takes the layer's form within 100 s at 100 Pa, and then can't return to the gas within a second. A form that loses an H to a metal, or an acidic one to a bare metallic nitride's N or a metal's adsorbed O (whose hop to the metal is assumed), stays instead unless it's over 0.2 eV uphill in free energy, with that H adsorbed or gone as H₂ at 0.1 Pa, and always where we lack the H's energy. The layer is then taken to be complete, unless heat removes one of its molecules, or takes one over the top of a scission on a metal (other than a β hydrogen's), within a second, which may only thin it, and the precursor then has no rate. Nor has it where a form that wouldn't last crosses such a top, or loses one of two fragments other than H, sooner than it returns to the gas. Otherwise, where no form stays the surface is taken to be clean, though a few molecules may still break there, and where only another form does, whose layer wasn't calculated, the precursor has no rate. A layer is full by our own cut-off on what a further molecule gains, and a missing molecule's site is as it was before the inhibitor came. Further bonds, cross-links and reactions of a molecule's leftover ligands are left out, and only a few sorts of loss were searched. A form that has given off a by-product is assumed not to return, though on a hydroxylated oxide it might, by taking a neighbouring OH's proton.", "the_inhibitor's_fate": {"Ru(0001)": {"note": "These leave out a possible way of decomposing, which wasn't searched.", "r²SCAN+rVV10": ["stays", "thins or decomposes", "thins or decomposes"], "rev-vdW-DF2": ["stays but may not fill its layer", "thins or decomposes", "thins or decomposes"], "optB88-vdW": ["stays", "thins or decomposes", "thins or decomposes"]}, "SiO₂": {"r²SCAN+rVV10": ["reacts too slowly to stay", "reacts too slowly to stay", "is thinned by heat"], "rev-vdW-DF2": ["reacts too slowly to stay", "reacts too slowly to stay", "reacts too slowly to stay"], "optB88-vdW": ["reacts too slowly to stay", "is thinned by heat", "is thinned by heat"], "HSE06-D3(BJ)": ["reacts too slowly to stay", "reacts too slowly to stay", "reacts too slowly to stay"], "ωB97M-V": ["reacts too slowly to stay", "reacts too slowly to stay", "reacts too slowly to stay"]}}, "log10_of_the_precursor's_uptake_on_Ru(0001)_over_that_on_SiO₂": {"without the inhibitor": {"r²SCAN+rVV10": [7.6, 8.0, "7.0 to 9.6"], "rev-vdW-DF2": [8.5, "7.9 to 9.6", "7.5 to 11.0"], "optB88-vdW": [4.5, "4.7 to 6.4", "4.8 to 8.3"], "spread": [4.0, 3.3, 2.7]}}, "at_250_C": {"the inhibitor": "By r²SCAN+rVV10, on Ru(0001) the inhibitor thins or decomposes, and on SiO₂ it reacts too slowly to stay. On Ru(0001) heat breaks up a better-held molecule of the layer in very roughly 10^0 s (C₂F₃O₂* → C₂F₃O* + O*, +0.9 eV), though its fragments may rejoin. What that leaves can differ from the calculated gap. On SiO₂ the inhibitor would react in about 10^2.0 s, so a longer dose or a slightly lower barrier would leave some of it. By optB88-vdW, on SiO₂ it is thinned by heat.", "without the inhibitor": "By r²SCAN+rVV10, on Ru(0001) the precursor binds by 4.2 eV and stays, and is assumed to be taken up at every collision, which is an upper limit, as any barrier on its way in is left out. On Ru(0001) its bound state already has a bond far longer than in the gas, and so is partly reacted. On SiO₂ the precursor is taken up by reacting (O–H* + Ru(tmm)(CO)₃ → O–Ru(CO)₃(tmm·H)*), at about 10^-4 s⁻¹. Its calculated uptake is at least tenfold faster on Ru(0001) by all 3 methods."}}, "run_times": {"about": "Measured hours of all the calculations that this pair draws on, most of which other records share. A card is a GPU.", "programs": ["dft", "dft", "PET-MAD-S 1.6.0", "dft-python", "simple-dftd3 1.7"], "r²SCAN+rVV10": {"core_hours": 1943.13}, "rev-vdW-DF2": {"core_hours": 373.78}, "optB88-vdW": {"core_hours": 326.45}, "HSE06-D3(BJ)": {"core_hours": 64.84, "card_hours": 0.1}, "ωB97M-V": {"core_hours": 310.46, "card_hours": 0.2}, "searches, and other runs": {"core_hours": 1111.15, "card_hours": 0.34}}}